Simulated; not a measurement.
{"formula": "NiMnF6", "space_group": "R-3", "property": "shifts of the vibrations at Γ with pressure", "method": {"name": "harmonic modes at Γ, from force constants by displacements in r²SCAN+U, in cells with 2% less and more volume, with the shape and atoms relaxed, in the same magnetic order", "program": "The DFT code, with our own scripts for the modes and their slopes", "known_error": "We haven't tested a magnet's slopes against measurement, but in 14 insulators without moments, half of 62 measured slopes, all under 10 cm⁻¹ per GPa, were met within 0.4."}, "notes": ["A Grüneisen parameter is −d ln ν/d ln V, and a slope is that times the frequency over the bulk modulus, both at zero pressure and 0 K.", "In our tests, two codes' Grüneisen parameters differed by up to 0.15 for lines above 170 cm⁻¹, and mostly by up to 0.4 for those from 90 to 150, and none under 90 was compared. For a line near 90 cm⁻¹ that pressure softens fast, they were −5.9 and −4.4.", "Polar modes are taken at their transverse frequencies.", "The remaining notes are on the crystal's structure and ground state.", "In our tests on five chlorides and bromides, the gap in r²SCAN with a U was up to 1.5 eV too narrow. We have tested no fluoride, whose gap may be several eV too narrow.", "r²SCAN+U can choose the wrong magnetic order, or give one to a crystal that really has none."], "structure": {"cell": {"a": 4.906, "c": 13.204}, "sites": [["Ni", "3a", 0, 0, 0], ["Mn", "3b", 0, 0, 0.5], ["F", "18f", 0.0184, 0.3796, 0.2461]], "relaxed_in": "r²SCAN+U (U = 2.4 eV on Ni and 1.7 eV on Mn)", "starting_structure": "a calculated one from the Materials Cloud three-dimensional crystals database, as copied in the data set Massive Atomic Diversity"}, "values": {"highest_mode_slope_cm-1_per_GPa": 2.9, "highest_mode_gruneisen_parameter": 0.17, "least_gruneisen_parameter_of_modes_from_50_cm-1": 0.11, "modes": [{"frequency_cm-1": 144, "symmetry": "Eg", "allowed_in": "Raman", "gruneisen_parameter": 3.1, "slope_cm-1_per_GPa": 12.6, "kinetic_energy_and_motion": "F 100%"}, {"frequency_cm-1": 209, "symmetry": "Eu", "allowed_in": "infrared", "gruneisen_parameter": 0.11, "slope_cm-1_per_GPa": 0.6, "kinetic_energy_and_motion": "F 80%, Ni 19%"}, {"frequency_cm-1": 214, "symmetry": "Au", "allowed_in": "infrared", "gruneisen_parameter": 0.37, "slope_cm-1_per_GPa": 2.2, "kinetic_energy_and_motion": "F 55%, Ni 44%"}, {"frequency_cm-1": 220, "symmetry": "Ag", "allowed_in": "Raman", "gruneisen_parameter": 2.45, "slope_cm-1_per_GPa": 15.0, "kinetic_energy_and_motion": "F 100%"}, {"frequency_cm-1": 255, "symmetry": "Eu", "allowed_in": "infrared", "gruneisen_parameter": 0.31, "slope_cm-1_per_GPa": 2.2, "kinetic_energy_and_motion": "F 47%, Ni 39%"}, {"frequency_cm-1": 295, "symmetry": "Au", "allowed_in": "infrared", "gruneisen_parameter": 0.8, "slope_cm-1_per_GPa": 6.6, "kinetic_energy_and_motion": "F 84%"}, {"frequency_cm-1": 307, "symmetry": "Ag", "allowed_in": "Raman", "gruneisen_parameter": 0.82, "slope_cm-1_per_GPa": 7.0, "kinetic_energy_and_motion": "F 100%"}, {"frequency_cm-1": 327, "symmetry": "Eg", "allowed_in": "Raman", "gruneisen_parameter": 0.66, "slope_cm-1_per_GPa": 6.0, "kinetic_energy_and_motion": "F 100%"}, {"frequency_cm-1": 370, "symmetry": "Au", "allowed_in": "infrared", "gruneisen_parameter": 0.59, "slope_cm-1_per_GPa": 6.0, "kinetic_energy_and_motion": "F 51%, Ni 25%, Mn 24%"}, {"frequency_cm-1": 389, "symmetry": "Eu", "allowed_in": "infrared", "gruneisen_parameter": 0.53, "slope_cm-1_per_GPa": 5.7, "kinetic_energy_and_motion": "F 59%, Mn 25%, Ni 16%"}, {"frequency_cm-1": 513, "symmetry": "Eg", "allowed_in": "Raman", "gruneisen_parameter": 0.33, "slope_cm-1_per_GPa": 4.7, "kinetic_energy_and_motion": "F 100%; stretches Mn–F"}, {"frequency_cm-1": 591, "symmetry": "Eu", "allowed_in": "infrared", "gruneisen_parameter": 0.25, "slope_cm-1_per_GPa": 4.2, "kinetic_energy_and_motion": "F 63%, Mn 37%; stretches Mn–F"}, {"frequency_cm-1": 596, "symmetry": "Au", "allowed_in": "infrared", "gruneisen_parameter": 0.36, "slope_cm-1_per_GPa": 6.0, "kinetic_energy_and_motion": "F 60%, Mn 40%; stretches Mn–F"}, {"frequency_cm-1": 616, "symmetry": "Ag", "allowed_in": "Raman", "gruneisen_parameter": 0.17, "slope_cm-1_per_GPa": 2.9, "kinetic_energy_and_motion": "F 100%; stretches Mn–F"}], "bulk_modulus_GPa": 36, "percent_change_of_axes_for_1_percent_of_volume": {"a": 0.5, "c": 0.0}}, "ground_state": {"method": "r²SCAN+U", "program": "dft", "energy_above_hull_meV_per_atom": 0, "magnetic_order": "ferromagnetic"}, "notes_on_the_results": {"notes": ["A separate calculation of its harmonic spectrum, by frozen waves, found no imaginary mode at its own wavevectors."]}, "run_times": {"this_property": ["r²SCAN+U relaxation in a fixed cell, 7 runs (8 atoms, 432 k-points, spin-polarised): from 9 s (2 steps) to 16 s (4 steps) on 16 vCPUs (AMD EPYC), summing to 90 s.", "r²SCAN+U finite-difference Γ-point phonons with their ground state, 3 runs (8 atoms, 196 k-points, spin-polarised): 47 to 50 s each on 16 vCPUs (AMD EPYC), summing to 2.4 min.", "Together these used 63 vCPU-minutes."]}}